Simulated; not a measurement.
{"formula": "Cs2TlGaF6", "space_group": "Fm-3m", "property": "band gap", "method": {"name": "HSE06, without phonons or spin–orbit coupling, but for the values that name the coupling", "program": "dft", "known_error": "In our tests on ten halides of Tl or Pb, HSE06 without spin–orbit coupling missed the measured gap by 0.3 eV on average, either way."}, "notes": ["The change that spin–orbit coupling makes to the gap is from HSE06 made self-consistent with it.", "In our tests on five halides of Tl or Pb, HSE06's gap with the coupling was 0.4 to 1.0 eV narrower than the measured one."], "structure": {"cell": {"a": 9.159}, "sites": [["Cs", "8c", 0.25, 0.25, 0.25], ["Tl", "4a", 0, 0, 0], ["Ga", "4b", 0.5, 0.5, 0.5], ["F", "24e", 0.2922, 0, 0]], "relaxed_in": "r²SCAN", "starting_structure": "a calculated one from the Materials Project"}, "values": {"band_gap_eV": 6.16, "gap_type": "indirect", "valence_top_at": "X", "conduction_bottom_at": "L", "least_direct_gap_eV": 6.63, "least_direct_gap_at": "L", "band_gap_with_spin_orbit_eV": 5.75, "least_direct_gap_with_spin_orbit_eV": 6.2}, "ground_state": {"method": "r²SCAN", "program": "dft", "energy_above_hull_meV_per_atom": 0, "band_gap_eV": 5.43, "band_gap_with_spin_orbit_eV": 4.99, "magnetic_order": "none"}, "run_times": {"this_property": ["HSE06 single point with band energies, 3 runs (10 atoms, 3×3×3 k-mesh): from 5 s (bands at 1 k-point) to 11 s (bands at 5 k-points) on 16 vCPUs, summing to 24 s.", "HSE06+SOC single point with band energies (10 atoms, 3×3×3 k-mesh, bands at 2 k-points): 30 s on 16 vCPUs (AMD EPYC).", "Together these used 14 vCPU-minutes."]}}